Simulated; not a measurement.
{"what": "Modifying a surface, as before an etch: N replaced by 3 Cl, on bare TiN(100)", "coverage": "2 exchanges in the cell, which is 2.8 per nm², or 1/4 for each (1×1) cell of the unreconstructed face", "series": "The coverage changes, through 1, 2 and 4 in the cell.", "method": "Plane-wave PAW DFT in our DFT code, with a smooth cutoff centred on 570 eV, a shifted 4×4 mesh, a dipole correction, and Gaussian smearing of 0.2 eV, extrapolated to zero. Slabs and gases were relaxed in r²SCAN+rVV10. RPBE and rev-vdW-DF2 are single points on the r²SCAN+rVV10 structures and lattice, and of those only rev-vdW-DF2 has dispersion. The cell keeps the untreated lattice, so a modified layer can be strained. Energies have no zero-point, thermal or spin–orbit terms, and none is a barrier. Each slab's energy had a search for lower electronic states, spin-polarised ones included. Each gas is the lowest of a few shapes, in each functional's own lowest spin, which needn't be the measured ground state.", "starting_surface": "Ti₃₂N₃₂, over 71.4 Å². The slab was cut from the bulk crystal, with 4 atomic layers. The lowest 2 are held at the bulk's places.", "search": "Basin hopping with short anneals, on the learned potentials PET-MAD-XS and PET-MAD-S (1.6), which have no spin, tried 7,235 structures, with the added atoms on the surface, in its bonds and beneath it. From the lowest, 200 more were tried on another learned potential. The lowest structures on like materials and with other added elements were also tried here, first on a learned potential. The surface's own atoms could move, but none was added or lost beyond the exchange, which fixes only the net composition. A structure didn't count if a molecule had come off, if two like added atoms had bonded, if one lay among the held atoms, or if it stood over 6 Å above the starting top. DFT calculated 19 of them and relaxed 2, with PET-MAD-S choosing the optimiser's steps. DFT ranked them without spin, apart from the few that had a search for lower states, and then tried 14 of the others again with spin. The lowest in this cell needn't be the real surface's form, nor one that it can reach.", "known_errors": "This surface's values haven't been checked against measurements. On elemental metals, r²SCAN+rVV10 overbound 14 measured adatoms by a mean 12% of their bonds (0.41 eV), and RPBE erred by 5%. Against nine measured enthalpies of reactions among main-group gases, the bare electronic energies were off by a mean 2% (0.16 eV) in r²SCAN+rVV10, 8% in RPBE, 5% in rev-vdW-DF2 and 2% in HSE06. Against four of tungsten's fluorides, which also lack spin–orbit coupling, r²SCAN+rVV10 overbound by a mean 7% (0.9 eV). Removal energies haven't been checked against measurements, and aren't etch rates. They can jump by several eV between coverages, with how well the hole heals. Of about 1,600 whose remaining atoms another calculation also reached, a fifth were over 10% lower with the rest in its lowest known form. RPBE's removal energies can be far below the others'. In one test each on Si, TiN and HfO₂, relaxing the slabs in RPBE at its own volume raised them by 1, 5 and 19% (up to 0.65 eV), which closed under a fifth of that difference. A second search, twice as hard and from another seed, ended over 0.05 eV a cell above or below the first in 3 of 78 plain overlayers, and in 33 of 76 rebuilt layers. Those 33 differed by a median 3% of the mean reaction energy (0.04 eV), and four by over 10%. On the same structures and one k-point, VASP differed from our DFT code by a mean 0.7% in both 173 reaction energies (0.01 eV) and 100 removal energies (0.03 eV). Lower structures can still have been missed. A rebuilt layer's shift of levels depends on the structure that its search ended in, which all the methods share. In 76 such layers a second search moved it by a mean 22% (0.24 eV) in r²SCAN+rVV10, and by up to 2 eV, with a change of sign. It moved 78 plain overlayers' shifts by a mean 4%, and seven of those by 0.05 to 0.5 eV. We relaxed six structures on this face again in r²SCAN+rVV10, on a slab with two more free layers. That raised their mean reaction energies by 1 to 5% (0.05 to 0.13 eV), and moved their changes of the work function by at most 4%.", "lowest_structure_in_r²SCAN+rVV10": "Back bonds broken in the cell, besides those of the atoms that were exchanged: 3. Added atoms that lie beneath a neighbour: 0. Atoms other than H, N, O, S and halogens that lie over 1.2 Å from the starting places that they best match: 1 Ti (up to 5.2 Å; 1 lifted by over 1.5 Å, and at most 2.2). New bonds among the surface's own atoms: 1 Ti–N.", "reaction_energies_eV (negative is downhill)": [{"reaction": "N(surface) + 3 HCl(g) → 3 Cl(surface) + NH₃(g)", "mean_from_the_starting_surface": {"r²SCAN+rVV10": -3.25, "RPBE": -1.93, "rev-vdW-DF2": -2.82}, "methods_on_its_sign": "they agree", "mean_from_1_to_2_in_the_cell": {"r²SCAN+rVV10": -2.83, "RPBE": -1.23, "rev-vdW-DF2": -2.39}}, {"reaction": "N(surface) + 3/2 Cl₂(g) → 3 Cl(surface) + 1/2 N₂(g)", "mean_from_the_starting_surface": {"r²SCAN+rVV10": -5.14, "RPBE": -3.84, "rev-vdW-DF2": -4.56}, "methods_on_its_sign": "they agree"}], "taking_off_an_atom": {"about": "The energy to take one atom of the surface into the gas, alone or with ligands from within 5 Å. PET-MAD-S ranked up to 12 unlike atoms that have enough within that reach, mostly with only their own and the nearest others, and DFT relaxed what the easiest of those left behind. That had no further search, so each value is an upper bound on its reaction's energy in this cell. A lone atom was taken from a modified site. Bonds and moves are net changes, since a like atom can drop into the hole. Only these products were tried.", "from_this_surface": [{"leaves_as": "Ti(g)", "its_unpaired_electrons_in_r²SCAN+rVV10": 4, "energy_eV": {"r²SCAN+rVV10": 6.79, "RPBE": 6.25, "rev-vdW-DF2": 7.43}, "methods_on_the_sign": "they agree", "bonds_cut": {"Ti–N": 3, "Ti–Cl": 1}, "atoms_tried": 8, "largest_move_of_the_rest_Å": 0.32}, {"leaves_as": "TiCl₄(g)", "its_unpaired_electrons_in_r²SCAN+rVV10": 0, "energy_eV": {"r²SCAN+rVV10": 3.45, "RPBE": 0.77, "rev-vdW-DF2": 2.94}, "methods_on_the_sign": "they agree", "bonds_cut": {"Ti–N": 1, "Ti–Cl": 4}, "net_bonds_gained_by_the_rest": {"Ti–Cl": -1}, "its_ligands": "It had 4 of its 4 ligands already.", "atoms_tried": 8, "largest_move_of_the_rest_Å": 1.15}], "from_the_starting_surface": [{"leaves_as": "Ti(g)", "its_unpaired_electrons_in_r²SCAN+rVV10": 4, "energy_eV": {"r²SCAN+rVV10": 8.52, "RPBE": 8.07, "rev-vdW-DF2": 9.17}, "methods_on_the_sign": "they agree", "bonds_cut": {"Ti–N": 5}, "atoms_tried": 1, "largest_move_of_the_rest_Å": 0.13}]}, "the_modified_layer": {"about": "All in r²SCAN+rVV10, as means over each group. For the surface's own atoms, two numbers are the values before and after the modification. Bonds are judged by distance. A back bond joins two of the starting surface's atoms, other than H and terminal groups, and counts as broken once it's 25% longer or another atom has gone into it. ICOHP (more negative for a stronger covalent bond, and not a bond energy) and the bond order ICOBI come from our DFT code's own, still provisional projection, and compare only between bonds of the same elements. Bader's charges are left out where their basins are in doubt. Löwdin's depend on the projection, and show only trends.", "added_atoms": [{"atoms": "5 Cl, bonded to 2 Ti", "height_over_those_Å": 1.49, "Bader_charge_e": -0.67, "Löwdin_charge_e": -0.32, "Cl–Ti": {"length_Å": 2.45, "range_Å": [2.37, 2.62], "ICOHP_eV": -2.75, "ICOBI": 0.46}}, {"atoms": "1 Cl, bonded to 4 Ti", "height_over_those_Å": 1.02, "Bader_charge_e": -0.75, "Löwdin_charge_e": -0.23, "Cl–Ti": {"length_Å": 2.562, "range_Å": [2.36, 2.71], "ICOHP_eV": -1.97, "ICOBI": 0.26}}], "lowest_and_highest_added_atom_over_the_starting_top_Å": [0.44, 2.52], "mean_distance_to_the_nearest_like_added_atom_Å": {"Cl": 3.23}, "the_surface's_atoms": [{"atoms": "6 Ti, bonded to 1 Cl of the added atoms", "rise_Å": 0.04, "Bader_charge_e": [1.83, 1.78], "change_of_Löwdin_charge_e": -0.05, "back_bonds_an_atom": {"before": 5.2, "kept": 4.3, "lost_in_the_exchange": 0.8}, "kept_back_bonds": {"to": "N", "length_Å": [2.092, 2.077], "ICOHP_eV": [-3.46, -3.52], "ICOBI": [0.553, 0.552]}}, {"atoms": "2 Ti, bonded to 2 Cl of the added atoms", "rise_Å": 0.17, "Bader_charge_e": [1.84, 1.82], "change_of_Löwdin_charge_e": -0.09, "back_bonds_an_atom": {"before": 5.0, "kept": 4.0, "lost_in_the_exchange": 1.0}, "kept_back_bonds": {"to": "N", "length_Å": [2.086, 2.063], "ICOHP_eV": [-3.55, -3.74], "ICOBI": [0.585, 0.596]}}, {"atoms": "1 lifted Ti, bonded to 4 Cl of the added atoms", "rise_Å": 2.22, "Bader_charge_e": [1.84, 1.79], "change_of_Löwdin_charge_e": -0.05, "back_bonds_an_atom": {"before": 5.0, "kept": 0.0, "broken": 3.0, "lost_in_the_exchange": 2.0, "new": {"N": 1.0}}}], "broken_back_bonds_in_the_cell": 3}, "levels_eV": {"work_function_before_and_after": {"r²SCAN+rVV10": [2.8, 4.64], "RPBE": [2.63, 4.5], "rev-vdW-DF2": [3.19, 4.83]}, "its_change": {"r²SCAN+rVV10": 1.84, "RPBE": 1.87, "rev-vdW-DF2": 1.64}}, "other_structures": {"others_that_r²SCAN+rVV10_relaxed_to_within_0.01_to_0.2_eV_a_cell": 0, "some_with_other_sites_or_bonds (which needn't be the next lowest)": [{"r²SCAN+rVV10_energy_above_this_one_eV_a_cell": 1.21, "added_atoms": "4 Cl bonded to 1 Ti; 2 Cl bonded to 2 Ti. Broken bonds of the surface's own: 0."}]}, "structure": {"about": "Relaxed in r²SCAN+rVV10, in Cartesian Å, and without its 32 deepest atoms.", "cell": [[8.449, 0.0, 0.0], [0.0, 8.449, 0.0], [0.0, 0.0, 26.0]], "added": ["Cl 6.48 6.54 10.91", "Cl 4.17 4.05 10.88", "Cl 1.82 6.34 10.82", "Cl 4.08 0.29 10.82", "Cl 0.16 1.80 9.90", "Cl 6.76 4.16 8.82"], "others": ["Ti 4.15 6.39 10.45", "N 4.23 6.32 8.48", "Ti 4.08 4.21 8.41", "Ti 6.42 6.57 8.39", "Ti 2.02 6.33 8.37", "Ti 4.15 0.00 8.35", "N 6.34 0.04 8.34", "N 2.19 4.18 8.29", "N 4.21 2.11 8.29", "N 2.09 0.01 8.27", "Ti 2.18 2.12 8.27", "Ti 6.21 1.94 8.26", "N 8.44 6.54 8.25", "Ti 0.08 0.03 8.23", "Ti 4.23 6.30 6.44", "N 4.24 4.24 6.29", "N 6.34 6.33 6.28", "Ti 8.44 6.28 6.27", "N 6.34 2.12 6.26", "N 2.11 6.33 6.26", "Ti 2.04 4.24 6.26", "N 2.10 2.12 6.25", "N 4.22 8.44 6.25", "N 0.01 0.01 6.21", "Ti 6.33 8.44 6.21", "Ti 4.23 2.16 6.20", "N 8.45 4.22 6.19", "Ti 2.12 8.43 6.18", "Ti 6.41 4.24 6.13", "Ti 8.45 2.16 6.11"]}, "run_times": ["r²SCAN+rVV10 relaxation of the starting surface in our DFT code, with other functionals' single points (64 atoms): 906 s on 16 vCPUs (AMD EPYC).", "r²SCAN+rVV10 relaxations of a gas in our DFT code, with other functionals' single points, 6 runs (1 to 5 atoms): 56 to 350 s each on 8 vCPUs (AMD EPYC).", "relaxations with the treatment undone, on the learned potential PET-MAD-S (1.6): 61 s on 32 vCPUs (AMD EPYC).", "r²SCAN+rVV10 relaxations of the surfaces that products leave behind, in our DFT code, with other functionals' single points, 2 runs (63 to 67 atoms): 399 to 1,255 s each on 32 vCPUs (AMD EPYC).", "basin hopping on the learned potentials PET-MAD-XS and PET-MAD-S (1.6), 2 runs (68 atoms): 863 to 1,146 s each on 16 vCPUs (AMD EPYC, Intel Xeon).", "random changes to structures, with no calculation: 10 s on 4 vCPUs (AMD EPYC).", "relaxations with a learned potential, and not DFT, 3 runs (68 atoms): 1 to 21 s each on one shared H100.", "r²SCAN+rVV10 relaxations of a coverage's candidates in our DFT code, with other functionals' single points, 2 runs (68 atoms): 1,319 to 4,629 s each on 32 vCPUs (AMD EPYC, Intel Xeon)."]}